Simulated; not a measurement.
{"formula": "Ba2InAlO5", "space_group": "Imma", "property": "relaxed structure and formation energy", "method": {"name": "r²SCAN", "program": "dft", "known_error": "On oxides and halides in our tests, it missed measured formation enthalpies by 0.07 eV per atom and volumes by 1% on average. Its competing phases and elements may have used one too. Put on one zero, their energies agreed within 0.13 meV per atom in nine of ten, but about one magnetic run in fifty ended in another state."}, "notes": ["A learned potential took the relaxation's first steps, and DFT finished it. No distortion of lower symmetry was looked for, except any that an order of spins or orbitals brings, so the crystal may be unstable against one.", "The hull is built from a list of measured and predicted phases of these elements, in the same method. Most of those were relaxed by a learned potential and then loosely by DFT, which in a few left the potential's cell as it was.", "A label such as O1 counts that element's sites, in the structure's order.", "The formation energy is relative to bcc Ba, tetragonal In, fcc Al and O₂ molecules.", "The gap of an oxide of Zn, Cd, In or tetravalent Sn in r²SCAN is often half the real one."], "caution": "Some of these results are doubtful; see the notes after them.", "structure": {"cell": {"a": 5.86, "b": 15.33, "c": 6.135}, "sites": [["Ba", "8h", 0, 0.1199, 0.5138], ["In", "4a", 0, 0, 0], ["Al", "4e", 0, 0.25, 0.0803], ["O", "4c", 0.25, 0.25, 0.25], ["O", "8g", 0.25, 0.0098, 0.25], ["O", "8h", 0, 0.1504, 0.9407]], "relaxed_in": "r²SCAN", "before_relaxation": {"source": "a guess, made by putting other elements into another crystal's structure, and relaxing or resizing it with learned potentials", "space_group": "Imma", "cell": {"a": 5.853, "b": 15.372, "c": 6.13}, "sites": [["Ba", "8h", 0, 0.1194, 0.5144], ["In", "4a", 0, 0, 0], ["Al", "4e", 0, 0.25, 0.0794], ["O", "4c", 0.25, 0.25, 0.25], ["O", "8g", 0.25, 0.0102, 0.25], ["O", "8h", 0, 0.1504, 0.9403]]}}, "values": {"formation_energy_eV_per_atom": -2.806, "energy_above_hull_meV_per_atom": 0, "cohesive_energy_eV_per_atom": 5.5, "band_gap_eV": 2.44, "gap_is_direct": true, "least_direct_gap_eV": 2.44, "density_g_per_cm3": 5.98, "volume_Å3_per_atom": 15.31, "magnetic_order": "none", "dimensions_of_bonding": 3, "is_polar": false, "nearest_neighbours_Å": {"Al–O": 1.75, "In–O": 2.13, "Ba–O": 2.66}, "neighbours": {"Ba": "9 O at 2.66 to 2.98 Å [1 more O at 3.55 Å]", "In": "6 O (4 at 2.13 and 2 at 2.33 Å) [InO₆ octahedron]", "Al": "4 O (2 at 1.75 and 2 at 1.80 Å) [AlO₄ tetrahedron, angles 106 to 121°]", "O1": "2 Al at 1.80 Å (180° apart) and 4 Ba at 2.96 Å", "O2": "2 In at 2.13 Å (172° apart) and 4 Ba (2 at 2.76 and 2 at 2.86 Å)", "O3": "1 Al at 1.75 Å, 1 In at 2.33 Å (Al–O–In 142°) and 3 Ba (1 at 2.66 and 2 at 2.98 Å)"}, "shortest_distances_of_other_pairs_Å": {"Ba–Al": 3.32, "Ba–In": 3.46, "Al–Al": 3.59, "Ba–Ba": 3.68, "In–Al": 3.86}, "lowest_mixture_of_other_formulas": [{"formula": "Ba3In2O6", "space_group": "I4/mmm", "share_of_atoms": 0.458, "formation_energy_eV_per_atom": -2.413, "structure_is_from": "the Materials Project"}, {"formula": "Ba3Al4O9", "space_group": "P-1", "share_of_atoms": 0.444, "formation_energy_eV_per_atom": -3.273, "structure_is_by_analogy": true}, {"formula": "BaIn2O4", "space_group": "P2_1/m", "share_of_atoms": 0.097, "formation_energy_eV_per_atom": -2.17, "structure_is_from": "OQMD"}], "energy_above_that_mixture_meV_per_atom": -34}, "measured": ["Measured on Ba2AlInO5 (P63/mmc): volume 15.78 Å³/atom (diffraction)."], "notes_on_the_results": {"notes": ["Through its 9 O, Ba shares faces with 3 Ba and 3 In, edges with 3 Ba, 1 In and 3 Al, and corners with 8 Ba and 1 Al. Through its 6 O, In shares faces with 6 Ba, edges with 2 Ba, and corners with 4 In (In–O–In 172°) and 2 Al. Through its 4 O, Al shares edges with 6 Ba, and corners with 2 Ba, 2 In and 2 Al (Al–O–Al 180°).", "Learned potentials relaxed some other structures of this formula and put them higher, and DFT didn't calculate them, so one may still be lower. The nearest is in space group P6_3/mmc, and is estimated to lie about 15 meV per atom higher.", "The relaxed crystal is itself among the listed phases, one built by analogy with a form of Ba₂InGaO₅.", "No moments survive from a start with parallel spins.", "The band gap is direct, at Γ. The valence bands are as high at the zone-boundary point k = (0, 1, 0), to within 0.01 eV. Here k is in the reciprocal axes of the conventional cell."]}, "run_times": {"relaxation_and_ground_state": ["The learned potential PET-MAD, first guess at the structure, which DFT may not use (18 atoms): 22 s on 4 vCPUs (AMD EPYC).", "r²SCAN single point, 2 runs (18 atoms): 16 s (32 k-points, spin-polarised) and 20 s (147 k-points) on 4 vCPUs (AMD EPYC).", "r²SCAN relaxation (18 atoms, 32 k-points, 5 steps): 18 s on 4 vCPUs (AMD EPYC).", "r²SCAN single point with band energies (18 atoms, 32 k-points, bands at 61 k-points): 9 s on 16 vCPUs (AMD EPYC).", "r²SCAN single point with band energies (18 atoms, 32 k-points, bands at 8 k-points): 13 s on 4 vCPUs (AMD EPYC).", "Together these used 8.3 vCPU-minutes."]}}